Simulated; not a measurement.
{"formula": "Rb2YPuSe4", "space_group": "P2/m", "property": "effective masses", "method": {"name": "r²SCAN+rVV10 without spin–orbit coupling or phonons, as the bare bands' conductivity masses, averaged over each edge's carriers at 300 K", "program": "The DFT code and BoltzTraP2 26.3.1", "known_error": "We have no test on magnets or on bands as narrow as its electrons', whose masses depend strongly on the functional, and whose real carriers often hop as small polarons."}, "notes": ["A carrier's mass is the harmonic mean over directions.", "The distance to the next band is the least at one k-point, among the states within 0.1 eV of the edge.", "A density-of-states mass is that of one band with both spins which would hold as many carriers.", "The moments are held in their order, which a real crystal may have lost at 300 K. Another order, even of nearly the same energy, can halve or double a heavy mass.", "Values are capped at 50 mₑ. A heavier mass is only rough, and the interpolation's noise can make it far too light.", "In reality an actinide's 5f bands are much changed by spin–orbit coupling and by correlation, which are left out, so the figures for any edge that is made of them are only a rough guide.", "Coordinates of k are in the reciprocal axes of the conventional cell.", "The remaining notes are on the crystal's structure and ground state.", "A partly filled 5f shell has several states in r²SCAN, and a calculation can end in one that is up to 0.1 eV per atom above the lowest, with another gap and another ranking of the magnetic orders.", "r²SCAN puts the filled 5f levels of plutonium too high and the empty ones too low, so the real gap may be much wider than r²SCAN's.", "r²SCAN+rVV10 can choose the wrong magnetic order, or give one to a crystal that really has none."], "caution": "Some of these results are doubtful; see the notes after them.", "values": {"electron_mass_mₑ": 10, "electron_masses_by_direction_mₑ": {"along b": 3.7, "at 4° from [101]": "over 50", "at 3° from [10−1]": "over 50"}, "electron_density_of_states_mass_mₑ": 7.8, "effective_density_of_conduction_states_at_300_K_per_cm3": 5.4e+20, "conduction_bottom_at": "zone-boundary point k = (0.5, 0.5, 0)", "distance_to_the_next_conduction_band_of_its_spin_eV": 0.15, "distance_to_the_conduction_bottom_of_the_other_spin_eV": 0.79, "hole_mass_mₑ": 0.71, "hole_masses_by_direction_mₑ": {"along b": 0.31, "at 7° from a": 1.2, "at 7° from the normal to the ab plane": 6.2}, "hole_density_of_states_mass_mₑ": 0.68, "effective_density_of_valence_states_at_300_K_per_cm3": 1.4e+19, "valence_top_at": "Γ", "distance_to_the_next_valence_band_of_its_spin_eV": 0.21, "distance_to_the_valence_top_of_the_other_spin_eV": 1.22}, "structure": {"cell": {"a": 7.361, "b": 4.277, "c": 8.246, "beta": 107.38}, "sites": [["Rb", "1a", 0, 0, 0], ["Rb", "1e", 0.5, 0.5, 0], ["Y", "1f", 0, 0.5, 0.5], ["Pu", "1g", 0.5, 0, 0.5], ["Se", "2m", 0.2282, 0, 0.6981], ["Se", "2n", 0.2623, 0.5, 0.3009]], "relaxed_in": "r²SCAN+rVV10", "starting_structure": "a calculated one from the Alexandria database"}, "ground_state": {"method": "r²SCAN+rVV10", "program": "dft", "energy_above_hull_meV_per_atom": 1, "magnetic_order": "ferromagnetic", "kind_of_order_is_decided_in_this_method": false}, "notes_on_the_results": {"notes": ["Electrons, whose edge lies at the zone-boundary point k = (0.5, 0.5, 0): 3.68 mₑ along b, 80 at 4° from [101] and 140 at 3° from [10−1], with a harmonic mean of 10.3. Their density-of-states mass, that of one band with both spins which would hold as many carriers as all their valleys do, is 7.77 mₑ. At the edge's own wavevector, the next band of its spin lies 0.24 eV higher. Among the states within 0.1 eV of the edge, that vertical distance falls to about 0.15 eV. The other spin's edge lies about 0.79 eV higher.", "HSE06 puts the conduction bottom at zone-boundary point k = (0.5, 0.5, −0.5), so the electrons' masses may differ from these.", "The gap of these bands, 0.63 eV, is well under HSE06's, 1.98, so their edges may be other states than the real ones, or have other shapes.", "The remaining notes are on the crystal's structure and ground state.", "The ground state's moments on plutonium are the spins alone, without the orbital moments that spin–orbit coupling brings. The real moments on plutonium, and their order, may be quite different, or they may vanish.", "The magnetic order is undecided, since the lowest states are too close to rank with confidence.", "The gap depends on the order: in r²SCAN+rVV10 and on the same k-points, another state, with opposed spins and no net moment, has a gap that is 0.35 eV wider."]}, "run_times": {"this_property": ["r²SCAN+rVV10 single point with band energies, 6 runs (8 atoms, 168 k-points, spin-polarised): from 31 s (bands at 110 k-points) to 2.8 min (bands at 320 k-points) on 16 vCPUs, summing to 8.6 min.", "BoltzTraP2, band interpolation and Boltzmann transport (8 atoms, 5 bands, 690 irreducible k-points): 42 s on 4 vCPUs (AMD EPYC).", "Together these used 2.3 vCPU-hours."]}}